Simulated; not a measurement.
{"formula": "As2Te3", "space_group": "C2/m", "property": "point defect", "of": {"defect": "Se on As's site", "site": ["As", "4i", 0.1179, 0, 0.4386]}, "method": {"name": "r²SCAN+rVV10 supercell at one k-point, searched from several starting structures in PBEsol, corrected for its size, and set against HSE06's band edges, with the energies of the states that are stable or nearly so from a larger supercell of 100 atoms", "program": "VASP 6.6.1, with our DFT code for the band edges and the permittivity, and pydefect 0.10.1 for the correction", "known_error": "Twenty donors' levels were 0.15 eV from measured ones on average, but the seven deeper than 0.1 eV were 0.4 off and the worst 1.4; formation energies were 0.5 eV off for Schottky and Frenkel pairs, nearly all in halides, and a like calculation of neutral oxygen vacancies was 0.8 eV off; those tests had no larger supercell."}, "notes": ["Only the nearest neighbours are listed, so longer bonds may be left out. An element's sites are numbered in the order in which the structure lists them.", "The remaining notes are on the crystal's structure and ground state.", "Without spin–orbit coupling, a narrow gap in r²SCAN+rVV10 of a compound of Sb, Te, Hg or Tl can be too wide as well as too narrow.", "With spin–orbit coupling a gap in r²SCAN+rVV10 is usually too narrow, so it needn't be nearer the real one than the gap without."], "values": {"host_band_gap_eV": 0.76, "stable_charges": [1, -1], "further_charges_may_be_stable": true, "transition_levels": [{"charges": "+1/-1", "above_valence_band_eV": 0.46, "below_conduction_band_eV": 0.3}], "formation_energy_with_fermi_level_at_valence_band_top_eV": {"+1": 0.54, "-1": 1.46}, "formation_energy_with_fermi_level_in_mid_gap_eV": 0.92, "growth_for_these_energies": {"favours_the_defect": "most", "chemical_potentials_from_elements_at_0_K_eV": {"Se": -0.22, "As": -0.02}, "in_equilibrium_with": ["elemental Te", "solid As₂Se₃ from the Materials Project"]}}, "structure": {"cell": {"a": 14.624, "b": 4.022, "c": 9.994, "beta": 94.77}, "sites": [["As", "4i", 0.1179, 0, 0.4386], ["As", "4i", 0.295, 0, 0.8586], ["Te", "4i", 0.1284, 0, 0.9681], ["Te", "4i", 0.2787, 0, 0.336], ["Te", "4i", 0.465, 0, 0.712]], "relaxed_in": "r²SCAN+rVV10", "starting_structure": "a measured one from the Crystallography Open Database"}, "ground_state": {"method": "r²SCAN+rVV10", "program": "our DFT code", "energy_above_hull_meV_per_atom": 0, "magnetic_order": "none"}, "notes_on_the_results": {"notes": ["Charges from +1 to −1 were calculated, in a supercell of 50 atoms whose images lie 10.0 Å apart. There, at one mean-value k-point, away from Γ, VASP relaxed 28 defect structures with PBEsol, and then, with r²SCAN+rVV10, the best at each charge that the defect held. A relaxation stops, often at its first step in the second functional, once it is predicted to gain under 4 meV more in the first or 8 meV in the second, and that gain is counted. One that runs out of steps may have up to 50 meV left. The size correction (after Kumagai and Oba) uses a static permittivity of 21 to 137 by axis. Each of two sites of As had its own search through the charges. The numbers here are for the site As1, on which the defect costs least in r²SCAN+rVV10, to within 0.05 eV, at a charge of −1.", "Aligned by the mean electrostatic potential, HSE06's valence-band top lies 0.13 eV below r²SCAN+rVV10's, and its conduction-band bottom 0.11 eV above r²SCAN+rVV10's, whose gap is 0.52 eV with the supercell's settings. These values leave out spin–orbit coupling, which narrows the ground state's gap by 0.14 eV. Unless it is said below, a deep level stays put while those edges move, so its depth changes by that edge's shift.", "With r²SCAN+rVV10, VASP also relaxed the states that are stable or nearly so in a larger supercell, of 100 atoms whose images lie 14.6 Å apart, and corrected them likewise. That changed their energies by +0.44 eV at +1 and +0.40 eV at −1. The results include those changes, while the structures and any other state's energy are the first cell's. Counting from the valence-band top, the first cell alone gave (+1/−1) at 0.48 eV. A still larger cell might move the formation energy by up to as much again, either way.", "The level (+1/−1) takes more than one electron at once (negative U), and there the charge 0 lies 0.30 eV higher by a hydrogen-like estimate.", "At a charge of +1, it has 3 Te at 2.50 to 2.89 Å, where As had 3 Te at 2.64 to 2.73 Å, and lies 0.5 Å off the site. At a charge of −1, it has 2 Te at 2.55 to 2.65 Å, where As had 3 Te at 2.64 to 2.73 Å, and lies 0.9 Å off the site.", "The levels on the other site are only for information, and are from r²SCAN+rVV10's energies in the first supercell, counted from HSE06's valence-band top. On As2 it costs 0.46 eV more in mid-gap, and has (+1/−1) at 0.40 eV.", "These further numbers aren't settled. A state at a charge of 0 isn't counted, since some of the charge is in a band. If it is counted, then by r²SCAN+rVV10's own states, at +1, 0 and −1, (+1/0) lies 0.22 eV above the valence-band top, and (0/−1) lies 0.07 eV below the conduction-band bottom. A carrier in a wide orbital is counted from its band edge there, and moves with it from r²SCAN to HSE06. The energy of so spread an electron depends on the cell. At its one k-point, the perfect crystal's lowest empty level lies 0.08 eV above the conduction-band bottom. The formation energy in mid-gap is then 0.76 eV, under the conditions of growth that favour the defect most.", "The charge 0 came out stable among r²SCAN's own states, so the level that skips it may be false."]}, "run_times": {"this_property": ["Our DFT code, r²SCAN single point, 2 runs (10 atoms): 6 s (40 k-points) and 16 s (120 k-points) on 4 vCPUs.", "Our DFT code, r²SCAN single point with band energies, 2 runs (10 atoms, 96 k-points): 3 s (bands at 26 k-points) and 3 s (bands at 141 k-points) on one H100 GPU.", "Our DFT code, r²SCAN single point with band energies, 2 runs (10 atoms, 96 k-points): 7 s (bands at 86 k-points) and 7 s (bands at 70 k-points) on 16 vCPUs (AMD EPYC).", "Our DFT code, r²SCAN single point with band energies (10 atoms, 81 k-points, bands at 4 k-points): 10 s on 4 vCPUs (Intel Xeon 6975P-C).", "Our DFT code, HSE06 single point with band energies (10 atoms, 60 k-points, bands at 12 k-points): 4.5 min on 16 vCPUs (AMD EPYC).", "Our DFT code, r²SCAN DFPT Γ-point phonons, permittivity and Born charges with their ground state (10 atoms, 120 k-points, 1,120-point k-mesh for the density and further k-points of its own for the field's response): 12 s on one H100 GPU.", "pydefect, finite-size charge corrections, 27 runs: 2 to 4 s each on 4 vCPUs, summing to 74 s.", "Its runs, timed or not, include those on the perfect crystal, and any on an element, but not those behind its hull of competing phases."]}}